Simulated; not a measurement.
{"conductor": "Ir (fcc)", "boundary": "Σ9 (114)[1-10] symmetric tilt boundary", "disorientation_deg": 38.9, "guest": "Ta", "series": ["The resistance that guests add to the Σ9 (114)[1-10] symmetric tilt boundary of Ir (fcc)", "The resistance that Ta adds to conductors' grain boundaries"], "method": "Landauer transmission at zero bias between two semi-infinite perfect crystals, from plane-wave PAW DFT in our DFT code, in r²SCAN, PBEsol, LAK (the meta-GGA of Lebeda, Aschebrock and Kümmel) and PBEsol+SOC (with spin–orbit coupling), all on one structure. The junction's potential comes from a slab of 117 atoms, with about 15 Å or more of each crystal, k-points that span 38 Å or more, a Gaussian smearing of 0.1 eV and no search for lower electronic states. Each crystal's potential comes from a bulk run of its own. The plane waves fade out smoothly around 570 eV in r²SCAN, 330 eV in PBEsol, 570 eV in LAK and 330 eV in PBEsol+SOC. The conductance per area, G, is averaged over the electrons' energies at 300 K, with the atoms at rest, and is summed over 500 inequivalent k-points in r²SCAN, which the program refined. With G₁ and G₂ the perfect crystals' ballistic conductances, the specific resistance is 1/G − (1/G₁ + 1/G₂)/2, a formula that takes the arriving electrons' directions to be randomised. 1 fΩ m² is 10⁻¹⁵ Ω m². Those sizes and methods are of the cell with 3.19 guests per nm². The clean boundary has the same cutoffs, in its own repeat.", "structure_found_by": "The clean boundary is flat, ordered and at 0 K. 18,417 trials on interatomic potentials, ranked by the learned potential PET-MAD, proposed its forms. r²SCAN relaxed the best in a periodic bicrystal, whose boundaries are about 12 Å apart, and this is the lowest that ended soundly, or the simplest that ties with it. It was then set between two perfect crystals at r²SCAN's lattice, which were held at the offset of that bicrystal's grains, and r²SCAN relaxed the 23 Å between them again, in a slab with about 7 Å or more of each. At 0.8 guests per nm², a learned potential proposed the guest's sites, r²SCAN relaxed 7 of them, and the lowest sound one was taken. Each denser cell starts from that site in a smaller repeat, with no new search, so it needn't be the lowest form at its coverage, and whether it would form wasn't calculated. Every cell was relaxed as a bicrystal with guests at one of its two boundaries, whose grains could part and slide, and then between perfect crystals as the clean one was. The guests are an ordered array, and not a random one. The dilute guest had no moment over 0.1 μB, so no cell has spin.", "tests": "On 15 ordered grain boundaries in 11 conductors, 25 Å of each crystal in the slab changed the resistance by at most 0.5%. Relaxing a region about 10 Å thicker around each of those boundaries changed its resistance by at most 2%. As a second code, SIESTA with TBtrans repeated 200 of our smaller ordered boundaries in PBEsol, on the same structures and by the same formula. Of those, 95 had a guest, and 183 were drawn at random. It gave no result on 2 more. Our DFT code's whole resistance differed from SIESTA's by a median 1.3%, and by at most 20%. In seven null tests, in which the guest was the host's own atom in a shaken supercell, the resistance came within 1.5% of the clean boundary's, and our margin for a real change is twice that. Without the refined run, what the guests add in the main method moved by a median 0.2% of the clean boundary's resistance, and by at most 3%, in 51 cells of 19 cases. A null test at copper's coherent twin was then 3.6% off, so without that run the margin is 7% at a boundary that reflects under a tenth.", "lab_check": "We found no usable measurement of what a known amount of an impurity adds to a boundary's resistance. On elemental metals' clean boundaries this method missed its lab check, as in earlier studies, since real polycrystals resisted up to several times as much.", "doubts": ["Some of these results are doubtful; see the notes after them."], "the_dilute_site": {"about": "In r²SCAN, PBEsol and RPBE, on r²SCAN's structures, scaled to each method's lattice, at a fixed length and at 0 K. A negative energy favours the boundary over the guest's lowest site in the bulk. In 20 tests, twice the area moved such an energy by about 0.04 eV on average (3 to 6% of the mean size), and by 0.2 eV at most. The lab check above isn't of these energies.", "sort": "in place of Ir", "distance_from_the_boundary's_plane_A": 0.75, "segregation_energy_eV": {"r²SCAN": -0.58, "PBEsol": -0.67, "RPBE": -0.56}}, "by_coverage": [{"guests_per_nm2": 0.8, "guests'_spacing_along_their_rows_and_between_those_A": [10.9, 11.5], "doubts": ["Some of these results are doubtful; see the notes after them."], "results": {"r²SCAN": {"specific_resistance_fOhm_m2": 0.586, "conductance_per_fOhm_m2": 0.9298, "perfect_crystal's_ballistic_conductance_per_fOhm_m2": 2.04, "percent_of_channels_reflected": 54.5, "program's_estimate_of_the_k_sum's_error_in_the_conductance_percent": 0.6}, "PBEsol": {"specific_resistance_fOhm_m2": 0.578, "conductance_per_fOhm_m2": 0.9402, "perfect_crystal's_ballistic_conductance_per_fOhm_m2": 2.06, "percent_of_channels_reflected": 54.4, "program's_estimate_of_the_k_sum's_error_in_the_conductance_percent": 0.7}, "LAK": {"specific_resistance_fOhm_m2": 0.608, "conductance_per_fOhm_m2": 0.9052, "perfect_crystal's_ballistic_conductance_per_fOhm_m2": 2.01, "percent_of_channels_reflected": 55.0, "program's_estimate_of_the_k_sum's_error_in_the_conductance_percent": 0.6}, "PBEsol+SOC": {"no_result": "It ran out of memory."}}, "clean_boundary's_specific_resistance_fOhm_m2": {"r²SCAN": 0.55, "PBEsol": 0.543, "LAK": 0.57, "PBEsol+SOC": 0.584}, "added_resistance_fOhm_m2": {"r²SCAN": 0.036, "PBEsol": 0.035, "LAK": 0.038}, "added_as_percent_of_the_clean": {"r²SCAN": 7, "PBEsol": 7, "LAK": 7}, "agreement": "All 3 methods with a value have it raise the resistance, by 7%.", "in_r²SCAN": {"guest's_neighbours_within_1.25_times_its_shortest_bonds_A": {"Ir": [2.66, 2.7, 2.7, 2.7, 2.75, 2.75, 2.78, 2.78, 2.86, 2.86, 3.01, 3.01]}, "widening_over_the_clean_boundary_A": 0.01, "grains'_slide_from_the_start_A": 0.05, "largest_change_in_a_distance_under_3.5_A_from_the_start_A": 0.02, "guest's_Bader_charge_e": 1.78}, "notes_on_the_results": {"doubts": ["In r²SCAN and PBEsol and LAK this cell or the clean one lacks the second, refined self-consistent run, so their difference is less sure."]}}, {"guests_per_nm2": 3.19, "guests'_spacing_along_their_rows_and_between_those_A": [2.7, 11.5], "doubts": ["Some of these results are doubtful; see the notes after them."], "results": {"r²SCAN": {"specific_resistance_fOhm_m2": 0.714, "conductance_per_fOhm_m2": 0.8321, "perfect_crystal's_ballistic_conductance_per_fOhm_m2": 2.05, "percent_of_channels_reflected": 59.4, "program's_estimate_of_the_k_sum's_error_in_the_conductance_percent": 0.8}, "PBEsol": {"specific_resistance_fOhm_m2": 0.705, "conductance_per_fOhm_m2": 0.8409, "perfect_crystal's_ballistic_conductance_per_fOhm_m2": 2.07, "percent_of_channels_reflected": 59.3, "program's_estimate_of_the_k_sum's_error_in_the_conductance_percent": 0.8}, "LAK": {"specific_resistance_fOhm_m2": 0.743, "conductance_per_fOhm_m2": 0.8081, "perfect_crystal's_ballistic_conductance_per_fOhm_m2": 2.02, "percent_of_channels_reflected": 60.0, "program's_estimate_of_the_k_sum's_error_in_the_conductance_percent": 0.8}, "PBEsol+SOC": {"specific_resistance_fOhm_m2": 0.746, "conductance_per_fOhm_m2": 0.7938, "perfect_crystal's_ballistic_conductance_per_fOhm_m2": 1.95, "percent_of_channels_reflected": 59.2, "program's_estimate_of_the_k_sum's_error_in_the_conductance_percent": 0.8}}, "clean_boundary's_specific_resistance_fOhm_m2": {"r²SCAN": 0.55, "PBEsol": 0.543, "LAK": 0.57, "PBEsol+SOC": 0.584}, "added_resistance_fOhm_m2": {"r²SCAN": 0.164, "PBEsol": 0.162, "LAK": 0.173, "PBEsol+SOC": 0.162}, "added_as_percent_of_the_clean": {"r²SCAN": 30, "PBEsol": 30, "LAK": 30, "PBEsol+SOC": 28}, "agreement": "All 4 methods with a value have it raise the resistance, by 28% to 30%.", "in_r²SCAN": {"guest's_neighbours_within_1.25_times_its_shortest_bonds_A": {"Ir": [2.67, 2.71, 2.71, 2.73, 2.78, 2.78, 2.88, 2.88, 2.93, 2.93], "Ta": [2.72, 2.72]}, "widening_over_the_clean_boundary_A": 0.04, "grains'_slide_from_the_start_A": 0.14, "largest_change_in_a_distance_under_3.5_A_from_the_start_A": 0.1, "guest's_Bader_charge_e": 1.5}, "notes_on_the_results": {"doubts": ["In r²SCAN and PBEsol and LAK and PBEsol+SOC this cell or the clean one lacks the second, refined self-consistent run, so their difference is less sure."]}}], "the_boundary": {"about": "In r²SCAN, for the clean boundary in the periodic bicrystal. A bond joins atoms within 3.28 Å. An atom is disturbed if its neighbours lie, as a root mean square, over a tenth of the shortest bond from their places in either grain.", "lattice_constants_A": [3.845, 3.845, 3.845], "energy_J_m2": 1.63, "excess_volume_A3_per_A2": 0.31, "repeat's_area_A2": 31.4, "the_boundary's_plane_is": "no mirror or glide plane", "disturbed_atoms_per_nm2": 38.3, "net_bonds_missing_per_nm2": 19.1, "shortest_distances_A": {"bicrystal": {"Ir–Ir": 2.56}, "bulk": {"Ir–Ir": 2.72}}}, "structure_at_3.19_guests_per_nm2": {"guest's_place_among_the_atoms_between_counted_from_0": 23, "repeat_in_the_plane_A": [[2.7188, 0.0, 0.0], [0.0, 11.5349, 0.0]], "lower_crystal": {"fills_the_heights_below_A": 0.014, "vectors_A": [[-2.7188, 0.0, 0.0], [0.0, -11.5349, 0.0], [1.3594, -4.4858, 0.4531]], "atoms_A": [["Ir", 2.04, 1.369, 5.678]]}, "atoms_between_A": [["Ir", 2.04, 9.06, 0.251], ["Ir", 0.68, 4.575, 0.695], ["Ir", 2.04, 0.083, 1.154], ["Ir", 0.68, 7.14, 1.611], ["Ir", 2.04, 2.645, 2.036], ["Ir", 0.68, 9.705, 2.525], ["Ir", 2.04, 5.207, 2.951], ["Ir", 0.68, 0.722, 3.413], ["Ir", 2.04, 7.788, 3.88], ["Ir", 0.68, 3.276, 4.291], ["Ir", 2.04, 10.354, 4.828], ["Ir", 0.68, 5.856, 5.209], ["Ir", 2.04, 1.349, 5.677], ["Ir", 0.68, 8.427, 6.122], ["Ir", 2.04, 3.914, 6.515], ["Ir", 0.68, 10.974, 7.146], ["Ir", 2.04, 6.53, 7.486], ["Ir", 0.68, 1.989, 7.932], ["Ir", 2.04, 9.068, 8.511], ["Ir", 0.68, 4.566, 8.677], ["Ir", 2.04, 0.092, 9.443], ["Ir", 0.68, 7.122, 9.757], ["Ir", 2.04, 2.761, 10.071], ["Ta", 0.68, 9.544, 10.891], ["Ir", 0.68, 4.974, 11.227], ["Ir", 2.04, 7.262, 12.133], ["Ir", 0.68, 2.077, 12.186], ["Ir", 2.04, 11.319, 12.416], ["Ir", 2.04, 4.417, 13.354], ["Ir", 0.68, 9.199, 13.596], ["Ir", 2.04, 1.995, 14.405], ["Ir", 0.68, 6.503, 14.509], ["Ir", 2.04, 10.979, 15.109], ["Ir", 0.68, 3.934, 15.62], ["Ir", 2.04, 8.374, 15.921], ["Ir", 0.68, 1.316, 16.544], ["Ir", 2.04, 5.853, 16.873], ["Ir", 0.68, 10.295, 17.342], ["Ir", 2.04, 3.27, 17.871], ["Ir", 0.68, 7.765, 18.234], ["Ir", 2.04, 0.688, 18.77], ["Ir", 0.68, 5.203, 19.158], ["Ir", 2.04, 9.673, 19.615], ["Ir", 0.68, 2.618, 20.108], ["Ir", 2.04, 7.115, 20.513], ["Ir", 0.68, 0.048, 21.01], ["Ir", 2.04, 4.55, 21.437], ["Ir", 0.68, 9.025, 21.894], ["Ir", 2.04, 1.976, 22.357], ["Ir", 0.68, 6.468, 22.788], ["Ir", 2.04, 10.945, 23.262]], "upper_crystal": {"fills_the_heights_above_A": 23.483, "vectors_A": [[2.7188, 0.0, 0.0], [0.0, 11.5349, 0.0], [-1.3594, 4.4858, 0.4531]], "atoms_A": [["Ir", 0.68, 10.306, 17.366]]}}, "notes_on_the_results": {"doubts": ["Few or none of the search's random starts led straight to this form, so a lower one may well exist."]}, "run_times": ["r²SCAN relaxation between two leads, in our DFT code (81 atoms): 20 s on one H200.", "r²SCAN relaxation of a bicrystal and its third vector, in our DFT code, 2 runs (200 atoms): 287 to 656 s each on 32 vCPUs (AMD EPYC).", "r²SCAN relaxation between two leads, in our DFT code, in which at least one calculation stopped for want of memory: 741 s on 32 vCPUs (Intel Xeon 6975P-C).", "r²SCAN relaxation between two leads, in our DFT code (324 atoms): 83 s on one H100.", "r²SCAN transmission in our DFT code (468 atoms): 2,950 s on one H100.", "PBEsol transmission in our DFT code (468 atoms): 1,103 s on one H100.", "LAK transmission in our DFT code (468 atoms): 2,709 s on one H100.", "transmission in our DFT code, with no result as it ran out of memory, 3 runs: 159 to 162 s each on one H100.", "PBEsol+SOC transmission in our DFT code, in which at least one calculation stopped for want of memory, 3 runs: 3 to 9 s each on 32 vCPUs (AMD EPYC, Intel Xeon).", "r²SCAN transmission in our DFT code, 2 runs (117 atoms): 1,399 to 1,799 s each on 32 vCPUs (AMD EPYC, Intel Xeon).", "PBEsol transmission in our DFT code, 2 runs (117 atoms): 1,501 to 1,664 s each on 32 vCPUs (Intel Xeon).", "LAK transmission in our DFT code, 2 runs (117 atoms): 1,402 to 1,928 s each on 32 vCPUs (AMD EPYC 9755, Intel Xeon).", "PBEsol+SOC transmission in our DFT code, 2 runs (117 atoms): 280 to 491 s each on one H100.", "r²SCAN relaxation of a bicrystal and its third vector, in our DFT code, 2 runs (50 atoms): 147 to 148 s each on 16 vCPUs (Intel Xeon).", "r²SCAN relaxation between two leads, in our DFT code (81 atoms): 225 s on 32 vCPUs (AMD EPYC)."]}